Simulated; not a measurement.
{"formula": "HgMnSe2", "space_group": "P3m1", "property": "relaxed structure and formation energy", "method": {"name": "r²SCAN+rVV10", "program": "our DFT code"}, "notes": ["A learned potential took the relaxation's first steps, and DFT finished it. No distortion of lower symmetry was looked for, except any that an order of spins or orbitals brings, so the crystal may be unstable against one.", "The values with spin–orbit coupling rest on a further run, with no atom moved and the spins started along c. All the others leave it out. In our tests on six compounds, our DFT code and VASP differed by 0.01 eV per atom on average in the coupling's effect on the formation energy.", "The hull is built from a list of measured and predicted phases of these elements, in the same method. Most of those were relaxed by a learned potential and then loosely by DFT, which in a few left the potential's cell as it was.", "In our tests the cohesive energies of 22 transition metals missed by 0.4 eV per atom on average, and a compound carries its elements' errors in proportion.", "A label such as Se1 counts that element's sites, in the structure's order.", "Its gap is called direct or indirect in the zone of the magnetic cell, which is twice as large as the crystal's primitive cell and folds its bands.", "r²SCAN+rVV10 can choose the wrong magnetic order, or give one to a crystal that really has none."], "caution": "Some of these results are doubtful; see the notes after them.", "values": {"formation_energy_eV_per_atom": -0.482, "energy_above_hull_meV_per_atom": 110, "cohesive_energy_eV_per_atom": 2.88, "band_gap_eV": 0.15, "gap_is_direct": false, "least_direct_gap_eV": 0.51, "density_g_per_cm3": 7.2, "volume_Å3_per_atom": 23.85, "magnetic_order": "antiferromagnetic", "kind_of_order_is_decided_in_this_method": true, "net_moment_μB_per_formula_unit": 0.0, "formation_energy_with_spin_orbit_eV_per_atom": -0.465, "band_gap_with_spin_orbit_eV": 0.0, "dimensions_of_bonding": 3, "is_polar": true, "nearest_neighbours_Å": {"Mn–Se": 2.48, "Hg–Se": 3.21}, "neighbours": {"Hg": "4 Se (1 at 3.21 and 3 at 3.50 Å) and 6 Hg at 3.52 Å", "Mn": "6 Se at 2.48 Å [MnSe₆ octahedron]", "Se1": "3 Mn at 2.48 Å and 1 Hg at 3.21 Å", "Se2": "3 Mn at 2.48 Å and 3 Hg at 3.50 Å"}, "shortest_distances_of_other_pairs_Å": {"Mn–Mn": 3.52}, "lowest_mixture_of_other_formulas": [{"formula": "HgSe", "space_group": "P3_221", "share_of_atoms": 0.5, "formation_energy_eV_per_atom": -0.254, "structure_is_from": "the Materials Project"}, {"formula": "MnSe", "space_group": "P6_3/mmc", "share_of_atoms": 0.5, "formation_energy_eV_per_atom": -0.93, "structure_is_from": "the Materials Project"}], "energy_above_that_mixture_meV_per_atom": 110}, "structure": {"cell": {"a": 3.523, "c": 8.876}, "sites": [["Hg", "1a", 0, 0, 0], ["Mn", "1b", "1/3", "2/3", 0.4792], ["Se", "1a", 0, 0, 0.6381], ["Se", "1c", "2/3", "1/3", 0.3203]], "relaxed_in": "r²SCAN+rVV10", "before_relaxation": {"source": "a calculated one from the Alexandria database", "space_group": "P3m1", "cell": {"a": 3.484, "c": 9.579}, "sites": [["Hg", "1a", 0, 0, 0], ["Mn", "1b", "1/3", "2/3", 0.4833], ["Se", "1a", 0, 0, 0.6336], ["Se", "1c", "2/3", "1/3", 0.3331]]}}, "notes_on_the_results": {"notes": ["Through its 4 Se, Hg shares edges with 3 Mn, and corners with 6 Hg (Hg–Se–Hg 61°) and 6 Mn. Through its 6 Se, Mn shares edges with 3 Hg and 6 Mn, and corners with 6 Hg.", "The crystal's strongest bonds, judged by their lengths, formed layers before its relaxation, and now form a three-dimensional network. A bond that joins them, Hg–Se, has shortened from 3.51 to 3.21 Å.", "The formation energy is relative to solid Hg, antiferromagnetic δ-Mn (lower in r²SCAN+rVV10 than its usual form) and trigonal Se.", "Another structure of this formula, one built by analogy with a form of ZnMnSe₂, in space group R3m, lies 71 meV per atom below the crystal. That structure has a formation energy of −0.553 eV per atom and 26.8 Å³ per atom, and is listed with 4 atoms in its primitive cell. On its own mesh of k-points, that structure's gap is 0.6 eV in r²SCAN+rVV10 (a full calculation may find another magnetic order, and a gap that differs by about 1 eV).", "The HgSe in the mixture lies 24 meV per atom below its usual form, which is in space group F-43m (COD 9000047).", "With spin–orbit coupling it has no gap, as the valence and conduction bands overlap by at least 0.03 eV.", "Calculated moments can open a gap as narrow as this crystal's in one that is really a metal, as r²SCAN's do in TaSe₂, though a real gap may also be wider."], "on_the_method": {"known_error": "On compounds with a large volume per atom in our tests, it missed measured formation enthalpies by 0.06 eV per atom and volumes by 1.7% on average. Its competing phases and elements may have used any of our builds. Put on one zero, their energies agreed within 0.13 meV per atom in nine of ten, but about one magnetic run in fifty ended in another state."}}, "run_times": {"relaxation_and_ground_state": ["The learned potential PET-OMat, first guess at the structure, which DFT may not use (4 atoms): 8 s on 4 vCPUs (AMD EPYC).", "Our DFT code, r²SCAN+rVV10 single point, 6 runs (spin-polarised): from 13 s (4 atoms, 144 k-points) to 20 s (8 atoms, 200 k-points, light settings) on 4 vCPUs (Intel Xeon), summing to 99 s.", "Our DFT code, r²SCAN+rVV10 single point, 7 runs (spin-polarised, light settings): from 8 s (8 atoms, 200 k-points) to 34 s (16 atoms, 144 k-points) on 16 vCPUs (Intel Xeon), summing to 2.1 min.", "Our DFT code, r²SCAN+rVV10 relaxation, 6 runs (spin-polarised): from 6 s (4 atoms, 540 k-points, 3 steps) to 43 s (4 atoms, 2,888 k-points, 4 steps) on 16 vCPUs, summing to 2.5 min.", "Our DFT code, r²SCAN+rVV10 single point with band energies, 3 runs (8 atoms, 1,444 k-points, spin-polarised): from 18 s (bands at 21 k-points) to 63 s (bands at 100 k-points) on 16 vCPUs (Intel Xeon), summing to 1.7 min.", "Our DFT code, r²SCAN+rVV10 single point with band energies (8 atoms, 98 k-points, bands at 10 k-points, spin-polarised): 26 s on 4 vCPUs (Intel Xeon).", "Our DFT code, r²SCAN+rVV10+SOC single point with band energies (8 atoms, 98 k-points, bands at 10 k-points): 23 s on 16 vCPUs (Intel Xeon).", "Together these used 1.9 vCPU-hours."]}}